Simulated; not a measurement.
{"formula": "LaAg8Al4", "space_group": "I4/mmm", "property": "Bader charges", "method": {"name": "r²SCAN, with Bader's analysis of the density", "program": "our DFT code", "known_error": "In our tests on over 100 crystals, our DFT code's and VASP's mean charges of an element differed by 0.01 e in the median, and by about 0.3 e at most, in perchlorates, where our DFT code's match a calculation with all the electrons."}, "notes": ["Sites are numbered by element in the order of the structure's list, and are given only where an element's atoms differ by 0.05 e or more.", "A Bader charge is not an oxidation state: in a salt it's usually smaller, and in an alloy it also counts how the atoms share the space.", "Our own script averages the atoms' charges, and gives any maximum of the density on a bond between two like atoms of a non-metal or metalloid to those atoms.", "Electrons between the atoms, as in an electride, count as an atom's unless the density has a maximum there."], "values": {"mean_charges_e": {"La": 1.55, "Ag": -0.61, "Al": 0.83}, "charges_of_unlike_sites_e": {"Ag1": -0.43, "Ag2": -0.78}, "mean_basin_volumes_Å3": {"La": 21.8, "Ag": 20.6, "Al": 12.3}}, "structure": {"cell": {"a": 9.363, "c": 5.366}, "sites": [["La", "2a", 0, 0, 0], ["Ag", "8i", 0.3465, 0, 0], ["Ag", "8j", 0.2796, 0.5, 0], ["Al", "8f", 0.25, 0.25, 0.25]], "relaxed_in": "r²SCAN", "starting_structure": "a calculated one from the Open Quantum Materials Database"}, "ground_state": {"method": "r²SCAN", "program": "our DFT code", "energy_above_hull_meV_per_atom": 0, "magnetic_order": "none"}, "run_times": {"this_property": ["Our DFT code, r²SCAN single point with Bader charges (13 atoms, 384 k-points): 73 s on 4 vCPUs (AMD EPYC)."]}}